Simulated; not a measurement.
{"title": "Selective deposition: a molecule's loss from a full layer of MeSH [methanethiol] on bare W(110), by H₂O [water]", "notation": "A star marks what is bound to the surface. Where an atom or a bond is called the face's, it may be the layer's.", "scope": "Only a few sorts of loss were searched, and “the by-product” is whatever leaves the layer. The co-reactant has to react within the layer. Any that splits elsewhere on the metal and diffuses in is left out. No other isomer of what leaves was searched.", "series": [{"series": "Selective deposition: a molecule's loss from a layer of MeSH [methanethiol] on each surface, by H₂O [water]", "what_changes": "the surface"}, {"series": "Selective deposition: a molecule's loss from a layer of each inhibitor on bare W(110), by H₂O [water]", "what_changes": "the inhibitor"}, {"series": "Selective deposition: a molecule's loss from a layer of MeSH [methanethiol] on bare W(110), by each co-reactant", "what_changes": "the co-reactant"}], "method": {"slab": "The slab was cut from the bulk crystal, with 4 atomic layers. The lowest 2 are held at the bulk's places. Its pattern was then repeated in a wider cell. It carries a layer of CH₃S from MeSH, held by S–W bonds (MeSH → CH₃S* + ½ H₂), with 12 in the cell, or 8.1 per nm². Learned potentials proposed that packing, and it's full by our own criterion. For each sort of loss up to three molecules were tried, from the half that the potential finds better held (or the nearest pairs, for a disulfide), and the easiest is given. A weaker one may go sooner, and the last ones later. For this record DFT relaxed all but the 42 held atoms of the slab's 144 (W₈₄C₁₂H₃₆S₁₂), in a periodic cell of 12.94 by 12.94 Å at 118° (1.48 nm²) that is 27.5 Å high.", "dft": "Plane-wave PAW DFT, with a cutoff of 540 eV (around which the plane waves fade out), a 2×2 mesh of k-points shifted from Γ by 0.5 and 0.5 of a step, Gaussian smearing of 0.2 eV and a dipole correction. Each gas is one molecule in a box, at the same cutoff. Structures were converged on r²SCAN+rVV10's own forces, to 0.03 eV/Å unless a doubt says otherwise, by our optimiser, in which a learned potential only chooses the next point. Each energy is then a single point with a search for lower electronic states, magnetic ones included. The values in optB88-vdW, rev-vdW-DF2 and RPBE are such single points on r²SCAN+rVV10's structures, and not those methods' own minima or saddles. RPBE has no dispersion term, so can put a state that dispersion binds, as it does a large adsorbed molecule, far too high.", "search_for_poses": "The bound state is the lowest unreacted one that the searches for reactions met, so only places near the reacting sites were tried.", "search_for_reactions": "The sorts of reaction were chosen by rule, from the molecule's groups and the face's sites. Each was searched with the potential PET-MAD (PET-MAD-S 1.6, learned from r²SCAN without spin), with D3(BJ) added, from many docked starts at a few sites of each kind, by climbing from half-made bonds and by driving them. DFT followed the likeliest paths of the likeliest sorts, going by their tops and by how firmly their products are held. A product is its own path's, and a lower one may lie at another site. A saddle has a negative curvature in DFT, and was followed down on both sides. No barrier was searched for between the gas, the bound state and a path's own start. A lower path, or another reaction altogether, may exist.", "warnings": "The optimiser's points go through the program's interface for dynamics, which can warn of a trajectory's energy whenever the search jumps to an unrelated structure. A real change of electronic state at a given structure shows against its single point, and is then listed as a doubt.", "states": "All of these are r²SCAN+rVV10's, unless a key names another method. An atom's number is its place in the cell, and a bonded neighbour is any atom within about 1.3 times the sum of the covalent radii, which at a saddle can be a mere contact. Energies count from the surface before the step, with any arriving gas far away. An imaginary wavenumber is from DFT's curvature along a direction that the optimiser's model gave, so its size is a lower limit. Where a molecule has no bound empty level, its LUMO is a state of its box. The dipole is the whole cell's, and is positive where its positive end is on top. Lists of vibrations hold the other atoms still, and so can give a smaller imaginary one. Positions are those of the molecule and the atoms that hold it, with the vacuum along +z."}, "known_errors": ["This method's transition states missed our check against measurements: r²SCAN+rVV10 put 18 of 19, mostly of small molecules on silicon and metals, lower against the gas than experiments do, and was off by 0.38 eV on average (76% of their mean size, or 3.7 decades in a rate at 250 °C), and rev-vdW-DF2 by 0.30 eV (59%). A second check judged r²SCAN+rVV10's mean errors by pass marks that we fixed beforehand. Its measurements are mostly of small molecules, and its desorptions mostly of weakly bound ones, near 200 K. The 55 free-energy barriers to desorption from metals were 22% off, mostly too high, which passes, but is no better than guessing one value for all (rev-vdW-DF2 was 30% off, mostly too low, and misses). Without Au and Ag r²SCAN+rVV10's error is 32%, which would miss. The 31 on bare oxides and graphite were 18% off, which passes (rev-vdW-DF2 was 29% off, and misses). The 20 prefactors of desorption were 1.5 decades off, mostly too high, which only just passes, but is no better than guessing one value for all. The 16 free-energy barriers to a first reaction on metals were 26% off, mostly too low, which misses (rev-vdW-DF2 was 26% off, mostly too low, and misses). The 14 free-energy barriers to a layer's decomposition on metals were 51% off, mostly too high, which misses, and is no better than guessing one value for all (rev-vdW-DF2 was 50% off, and misses). The worst was four times too high, in a perfect layer that left its fragments no free site, and 3 more layers gave no value. The 10 chances that a precursor reacts at a collision were 4.2 decades off, too high in 8, which misses, and is no better than guessing one value for all (rev-vdW-DF2 was 4.0 decades off, too high in 8, and misses). About half of those references are our estimates from the dose that saturates a face, whereas the calculation is for its best site. The 12 chances that H₂ or CH₄ reacts at a collision with a metal were 1.6 decades off, too high in 12, which passes (rev-vdW-DF2 was 1.0 decades off, too high in 10, and passes). The 43 full layers' densities were 27% off, which misses. On metals the outcome was right for 42 of 43 molecules that react on heating, and 18 of 27 that leave whole, which misses. Another 5 of its slowest cases hadn't ended. No rate was checked for a precursor of Mo, Ru or Hf, on a native oxide, or for any precursor on a layer.", "Outside the rates, energies are electronic ones, extrapolated to no smearing, with no zero-point, thermal or entropy terms and no spin–orbit coupling. They hold for this slab and coverage, and the slab's size wasn't varied for this case.", "The layer is one small, perfect patch, and its neighbours' rearranging adds noise to every energy. A molecule beside a gap, a step or an earlier loss may go much sooner. One that has made further bonds to the face or to its neighbours, which this layer leaves out, may go much later.", "These are calculated steps on ideal slabs, and no forecast of whether or where a film grows, even where the methods agree. A rule that we built on such steps called 22 of 50 published cases of selective deposition rightly (44%), where always saying “no selectivity” gets 25."], "doubts": ["Some of these results are doubtful; see the notes after them."], "binding": {"value": {"quantity": "adsorption energy, which is negative where it binds. With its sign turned it's the barrier to desorption, if none lies in the way of adsorption", "eV": {"r²SCAN+rVV10": -0.34, "optB88-vdW": -0.28, "rev-vdW-DF2": -0.24, "RPBE": 0.13}, "agreement": "The slab's 3 methods with dispersion agree on the sign, and span 0.10 eV, or 29% of r²SCAN+rVV10's value. RPBE, without dispersion, has the opposite sign to r²SCAN+rVV10."}, "held_by": "1 hydrogen bond between its H and the face's S", "shortest_distances_Å": {"its H to the face's S": 2.39}, "states": {"the surface alone": {"bonded_neighbours_Å": {"S116": "C115 1.85, W77 2.48, W73 2.54, W76 2.98", "H117": "C115 1.09"}, "bader_charges_e": {"S116": -0.53, "H117": -0.01}, "work_function_eV": 2.68, "dipole_e_Å": 1.95}, "the free molecule": {"bonded_neighbours_Å": {"O145": "H146 0.96, H147 0.96", "H146": "O145 0.96"}, "bader_charges_e": {"O145": -1.13, "H146": 0.57}, "homo_lumo_gap_eV": {"r²SCAN+rVV10": 7.22}}, "the bound molecule": {"bonded_neighbours_Å": {"S116": "C115 1.85, W77 2.49, W73 2.55, W76 3.03", "H117": "C115 1.09", "O145": "H147 0.96, H146 0.97", "H146": "O145 0.97"}, "bader_charges_e": {"S116": -0.55, "H117": 0.02, "O145": -1.17, "H146": 0.57, "sum over the atoms from the gas": -0.03}, "work_function_eV": 2.89, "dipole_e_Å": 1.77}}, "vibrations": {"method": "r²SCAN+rVV10, harmonic, with imaginary wavenumbers written as negative", "moving_atoms": "H2O", "zero_point_energy_less_the_reactants_eV": 0.07, "wavenumbers_per_cm": [3841, 3586, 1635, 508, 353, 276, 131, 110, 91]}, "positions_Å": "W73 7.79 3.26 12.72; W76 10.22 1.64 12.55; W77 10.11 4.39 12.66; C115 8.96 4.76 16.04; S116 9.27 3.43 14.80; H117 8.61 4.31 16.97; O145 8.63 2.05 17.72; H146 8.91 2.18 16.80; H147 8.79 1.12 17.89"}, "reactions": [{"sort": "the group's replacement by the co-reactant", "equation": "CH₃S* + H₂O → MeSH + OH*", "reacting_bonds": {"where_the_path's_search_began": "at a W atom bonded to one S and ten W, for the third molecule that was tried", "bonds_to_form": ["H146–S96"], "bonds_to_break": ["O145–H146"], "pairs_that_the_search_drew_together": ["O145–W83"], "bonds_free_to_break_or_stay": ["S96–W83", "S96–W84"]}, "outcome": "One saddle was found on the path. The product has a lower form, which a learned potential found and DFT relaxed, and the way to it wasn't calculated.", "doubts": ["Some of these results are doubtful; see the notes after them."], "values": [{"quantity": "barrier, from the bound molecule to the highest saddle", "eV": {"r²SCAN+rVV10": 1.52, "optB88-vdW": 1.56, "rev-vdW-DF2": 1.51, "RPBE": 1.92}, "agreement": "The slab's 3 methods with dispersion span 0.05 eV, or 3% of r²SCAN+rVV10's value."}, {"quantity": "energy of the highest saddle, from the reactants apart", "eV": {"r²SCAN+rVV10": 1.18, "optB88-vdW": 1.28, "rev-vdW-DF2": 1.27, "RPBE": 2.05}, "agreement": "The slab's 3 methods with dispersion agree on the sign, and span 0.10 eV, or 8% of r²SCAN+rVV10's value. RPBE, without dispersion, has the same sign as r²SCAN+rVV10."}, {"quantity": "energy of the path's last minimum, from the reactants apart. It lies near or above the products apart, and no barrier between the two is known", "eV": {"r²SCAN+rVV10": 1.04, "optB88-vdW": 1.12, "rev-vdW-DF2": 1.14, "RPBE": 1.96}, "agreement": "The slab's 3 methods with dispersion agree on the sign, and span 0.10 eV, or 10% of r²SCAN+rVV10's value. RPBE, without dispersion, has the same sign as r²SCAN+rVV10."}, {"quantity": "reaction energy with the by-product in the gas, from the reactants apart", "eV": {"r²SCAN+rVV10": 0.71, "optB88-vdW": 0.68, "rev-vdW-DF2": 0.74, "RPBE": 0.01}, "agreement": "The slab's 3 methods with dispersion agree on the sign, and span 0.06 eV, or 8% of r²SCAN+rVV10's value."}, {"quantity": "the same, with the product in its settled form", "eV": {"r²SCAN+rVV10": 0.55, "optB88-vdW": 0.5, "rev-vdW-DF2": 0.55, "RPBE": -0.18}, "agreement": "The slab's 3 methods with dispersion agree on the sign, and span 0.05 eV, or 9% of r²SCAN+rVV10's value. RPBE, without dispersion, has the opposite sign to r²SCAN+rVV10."}], "states": [{"state": "the path's start", "is": "a minimum", "energy_eV": 0.91, "lengths_Å": {"H146–S96": 1.96, "O145–H146": 1.0, "O145–W83": 2.34, "S96–W83": 2.94, "S96–W84": 3.57}, "other_bonds_since_the_reactants": "W64–S106, W79–S96 and W80–S96 formed, and W70–S106 and W74–S101 parted"}, {"state": "the saddle", "is": "a saddle", "energy_eV": 1.18, "lengths_Å": {"H146–S96": 1.52, "O145–H146": 1.35, "O145–W83": 2.22, "S96–W83": 2.85, "S96–W84": 3.46}, "angles_deg": {"O145–H146–S96": 148, "W83–S96–H146": 61, "W84–S96–H146": 68}, "imaginary_wavenumber_per_cm": 829, "bonded_neighbours_Å": {"W83": "O145 2.22, 10 W at 2.60 to 3.17, S96 2.85", "W84": "S141 2.34, 10 W at 2.60 to 3.20", "S96": "H146 1.52, C95 1.84, W80 2.43, W79 2.52, W83 2.85", "O145": "H147 0.97, W83 2.22, W67 2.38", "H146": "S96 1.52"}, "bader_charges_e": {"W83": 0.27, "W84": 0.26, "S96": -0.48, "O145": -1.21, "H146": 0.36}, "work_function_eV": 2.46, "dipole_e_Å": 2.13, "other_bonds_since_the_reactants": "W64–S106, W67–O145, W79–S96 and W80–S96 formed, and W70–S106 and W74–S101 parted"}, {"state": "the path's end", "is": "a minimum", "energy_eV": 1.04, "lengths_Å": {"H146–S96": 1.37, "O145–H146": 1.91, "O145–W83": 2.13, "S96–W83": 2.89, "S96–W84": 3.54}, "bonded_neighbours_Å": {"W83": "O145 2.13, 10 W at 2.62 to 3.20, S96 2.89", "W84": "S141 2.35, 10 W at 2.59 to 3.19", "S96": "H146 1.37, C95 1.83, W80 2.40, W79 2.45, W83 2.89", "O145": "H147 0.97, W83 2.13, W67 2.22", "H146": "S96 1.37"}, "bader_charges_e": {"W83": 0.32, "W84": 0.27, "S96": -0.27, "O145": -1.22, "H146": 0.06}, "work_function_eV": 2.46, "dipole_e_Å": 2.13, "other_bonds_since_the_reactants": "W64–S106, W67–O145, W79–S96 and W80–S96 formed, and W70–S106 and W74–S101 parted"}, {"state": "the surface after the step", "is": "a minimum", "lengths_Å": {"O145–W83": 2.1}, "bonded_neighbours_Å": {"W83": "O145 2.10, 10 W at 2.66 to 3.22", "W84": "S141 2.35, 10 W at 2.60 to 3.15", "O145": "H147 0.97, W83 2.10, W67 2.22"}, "bader_charges_e": {"W83": 0.35, "W84": 0.25, "O145": -1.22}, "work_function_eV": 2.58, "dipole_e_Å": 2.03, "other_bonds_since_the_reactants": "W64–S106 and W67–O145 formed, and W70–S106 parted"}, {"state": "the leaving gas", "is": "a molecule of CH₄S", "lengths_Å": {"H146–S96": 1.34}, "bonded_neighbours_Å": {"S96": "H146 1.34, C95 1.81", "H146": "S96 1.34"}, "bader_charges_e": {"S96": 0.02, "H146": -0.06}, "homo_lumo_gap_eV": {"r²SCAN+rVV10": 5.39}}, {"state": "the settled product", "bonded_neighbours_Å": {"W83": "O145 2.10, 10 W at 2.65 to 3.17", "W84": "O145 2.28, S141 2.36, 10 W at 2.65 to 3.24", "O145": "H147 0.97, W83 2.10, W84 2.28"}, "bader_charges_e": {"W83": 0.36, "W84": 0.43, "O145": -1.2}, "work_function_eV": 2.63, "dipole_e_Å": 1.99}], "vibrations_at_its_top": {"method": "r²SCAN+rVV10, harmonic, with imaginary wavenumbers written as negative", "moving_atoms": "CH5OS", "zero_point_energy_less_the_reactants_eV": -0.04, "wavenumbers_per_cm": [3646, 3146, 3133, 3026, 1461, 1443, 1391, 1267, 1080, 904, 901, 794, 649, 623, 524, 411, 360, 305, 251, 235, 219, 179, 139, -838]}, "positions_Å": {"the saddle": "W67 -0.84 10.88 12.67; W79 -5.72 8.74 12.84; W80 -5.92 11.43 12.74; W83 -3.23 9.78 12.56; W84 -3.50 12.50 12.54; C95 -5.80 9.95 16.34; S96 -5.05 10.28 14.70; H97 -5.33 9.04 16.72; H98 -5.59 10.78 17.01; H99 -6.87 9.79 16.21; O145 -2.30 10.37 14.49; H146 -3.56 10.40 14.97; H147 -1.84 9.61 14.88", "the surface after the step": "W67 -0.83 10.91 12.71; W83 -3.29 9.80 12.64; W84 -3.52 12.51 12.56; O145 -2.28 10.52 14.33; H147 -1.90 9.82 14.88"}, "notes_on_the_results": {"doubts": ["The path's start lies 1.24 eV above the adsorbed complex. No path up to it was converged, so a higher saddle may lie there.", "By the path's start, W70–S106 and W74–S101 parted too. The energies include that."]}}], "rates": {"about": "Rates are by transition-state theory, from each named method's energies on r²SCAN+rVV10's structures, with a value for each temperature. The spread is the range of the methods' logarithms. rev-vdW-DF2 and optB88-vdW are close kin, so their agreement shows little. Gases are ideal, with their translation, rigid rotation, symmetry number and spin. Calculated vibrations are r²SCAN+rVV10's harmonic ones, of the whole molecule and of the surface's light atoms that it engages. A small imaginary one counts as real, and any under 50 cm⁻¹ is raised to that. Every site is taken to cover 0.2 nm², to match the calculated one, to ignore its neighbours and to trap each molecule that strikes it while it's empty. Desorption follows from that by detailed balance. “At once” marks a constant over kT/h, about 10¹³ s⁻¹, where this theory fails and no spread is given. A reaction's rate is how fast an unreacted site is converted for good, if that were its only reaction. A layer's group that leaves as a molecule counts as lost only once it's in the gas. The rate includes the wait for a molecule, so it can't exceed the collisions, and methods that all reach that limit may still differ on the barrier. Tunnelling, other conformers and a weakly bound molecule's free gliding are left out, so the spread isn't the whole error. These are single steps on an ideal face, and not rates of growth.", "celsius": [150, 250, 350, 450], "gas_pressure_Pa": 10, "log10_collisions_with_a_site_per_second": [4.8, 4.7, 4.7, 4.7], "the_whole_molecule": {"vibrations": "calculated", "entropy_of_adsorption_J_per_mol_K_at_250_C_and_1_bar": -127, "desorption": {"log10_prefactor_per_second_at_250_C": 15.1, "arrhenius_activation_energy_eV_at_250_C": {"r²SCAN+rVV10": 0.23}, "log10_rate_constant_per_second": {"r²SCAN+rVV10": [12.4, 12.9, "at once", "at once"], "rev-vdW-DF2": ["at once", "at once", "at once", "at once"], "optB88-vdW": ["at once", "at once", "at once", "at once"]}}, "log10_share_of_sites_taken_if_it_did_not_react": {"r²SCAN+rVV10": [-7.6, -8.2, -8.6, -8.8], "rev-vdW-DF2": [-8.8, -9.1, -9.4, -9.5], "optB88-vdW": [-8.3, -8.7, -9.0, -9.2], "spread": [1.2, 0.9, 0.8, 0.7]}}, "reactions": [{"equation": "CH₃S* + H₂O → MeSH + OH*", "vibrations": "calculated", "over_its_transition_state_from_the_bound_molecule": {"log10_prefactor_per_second_at_250_C": 11.1, "arrhenius_activation_energy_eV_at_250_C": {"r²SCAN+rVV10": 1.37, "rev-vdW-DF2": 1.36, "optB88-vdW": 1.42}, "log10_rate_constant_per_second": {"r²SCAN+rVV10": [-5.3, -2.2, -0.1, 1.5], "rev-vdW-DF2": [-5.2, -2.1, 0.0, 1.5], "optB88-vdW": [-5.8, -2.6, -0.4, 1.2], "spread": [0.6, 0.5, 0.4, 0.3]}}, "log10_reverse_rate_constant_per_second": {"r²SCAN+rVV10": [12.4, 12.6, 12.7, 12.8], "rev-vdW-DF2": [12.5, 12.6, 12.7, 12.8], "optB88-vdW": [12.2, 12.4, 12.6, 12.7], "spread": [0.3, 0.2, 0.1, 0.1]}, "log10_chance_that_a_colliding_molecule_reacts_before_it_leaves": {"r²SCAN+rVV10": [-17.7, -15.1, -13.3, -12.0], "rev-vdW-DF2": [-18.7, -16.0, -14.0, -12.6], "optB88-vdW": [-18.8, -16.0, -14.1, -12.7], "spread": [1.1, 0.9, 0.8, 0.7]}, "log10_rate_per_site_per_second": {"r²SCAN+rVV10": [-12.9, -10.4, -8.6, -7.3], "rev-vdW-DF2": [-14.0, -11.2, -9.3, -8.0], "optB88-vdW": [-14.1, -11.3, -9.4, -8.0], "spread": [1.2, 0.9, 0.8, 0.7]}}]}, "notes_on_the_results": {"doubts": ["The layer is crowded, in that its weakest molecule gains 1.6 eV less than a lone one in r²SCAN+rVV10. Any one molecule's loss can relieve that, so a fast loss may only thin the layer."]}, "run_times": ["r²SCAN+rVV10 relaxation, with the learned potential PET-MAD choosing the steps, 7 runs (141 to 147 atoms): 273 to 1,525 s each on 16 vCPUs (Intel Xeon).", "r²SCAN+rVV10 single point, with a search for lower electronic states, 10 runs (141 to 147 atoms): 955 to 4,337 s each on 16 vCPUs (AMD EPYC, Intel Xeon).", "r²SCAN+rVV10 relaxation of a molecule in the DFT code, with the learned potential PET-MAD choosing the steps, 2 runs (3 to 6 atoms): 14 to 49 s each on 8 vCPUs (AMD EPYC, Intel Xeon).", "r²SCAN+rVV10 single point of a molecule in the DFT code, with a search for lower electronic states, 2 runs (3 to 6 atoms): 15 to 53 s each on 8 vCPUs (AMD EPYC, Intel Xeon).", "search for the step's paths with the learned potential PET-MAD and D3(BJ) (147 atoms): 4,185 s on 32 vCPUs (Intel Xeon).", "r²SCAN+rVV10 search for saddles and their ends in the DFT code, with the learned potential PET-MAD choosing the steps (147 atoms): 7,122 s on 16 vCPUs (Intel Xeon).", "anneals by molecular dynamics, and relaxations with a learned potential, and not DFT (141 atoms): 57 s on one shared H100.", "rev-vdW-DF2 single point, with a search for lower electronic states, 2 runs (141 to 144 atoms): 438 to 1,030 s each on 16 vCPUs (AMD EPYC, Intel Xeon).", "optB88-vdW single point, with a search for lower electronic states, 2 runs (141 to 144 atoms): 619 to 1,453 s each on 16 vCPUs (Intel Xeon).", "RPBE single point, with a search for lower electronic states, 2 runs (141 to 144 atoms): 603 to 911 s each on 16 vCPUs (Intel Xeon).", "rev-vdW-DF2 single point of a molecule in the DFT code, with a search for lower electronic states, 2 runs (3 to 6 atoms): 9 to 30 s each on 8 vCPUs (AMD EPYC).", "optB88-vdW single point of a molecule in the DFT code, with a search for lower electronic states, 2 runs (3 to 6 atoms): 16 to 30 s each on 8 vCPUs (AMD EPYC).", "RPBE single point of a molecule in the DFT code, with a search for lower electronic states, 2 runs (3 to 6 atoms): 6 to 19 s each on 8 vCPUs (AMD EPYC).", "rev-vdW-DF2 single points on 4 structures in the DFT code, with a search for lower electronic states (147 atoms): 5,743 s on 16 vCPUs (Intel Xeon).", "optB88-vdW single points on 4 structures in the DFT code, with a search for lower electronic states (147 atoms): 1,675 s on 16 vCPUs (AMD EPYC).", "RPBE single points on 4 structures in the DFT code, with a search for lower electronic states (147 atoms): 5,959 s on 16 vCPUs (Intel Xeon).", "r²SCAN+rVV10 force constants by finite differences in the DFT code, 5 runs (141 to 147 atoms): 542 to 6,399 s each on 16 vCPUs (AMD EPYC, Intel Xeon).", "r²SCAN+rVV10 force constants by finite differences in the DFT code, 2 runs (3 to 6 atoms): 57 to 98 s each on 8 vCPUs (AMD EPYC)."]}